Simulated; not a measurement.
{"formula": "Cu3Si", "space_group": "I4/mmm", "property": "core-level shift in X-ray photoemission", "of": {"line": "Cu 2p", "reference": "copper, in space group 225"}, "method": {"name": "r²SCAN without spin–orbit coupling, with a core electron lifted to the Fermi level on one atom in a supercell of 64 atoms, and the valence electrons relaxed (ΔSCF). Our own script subtracts the reference crystal's result", "program": "VASP 6.6.1", "known_error": "In our tests on 43 lines of metals it missed the measured shifts by 0.3 eV on average, and Pd's and Pt's in intermetallics were about 0.6 too high."}, "notes": ["The sites of Cu are numbered as the structure lists them, and a value without a site is the mean over its atoms.", "A positive shift is a higher binding energy than the reference's. The initial-state part is from the level's depth in the ground state, and the screening part is positive where the hole is screened less well than in the reference. Satellites, vibrations and surfaces are left out.", "The level's depth is from the crystal's own cell, and the screening part from two runs of the supercell with the same settings, with the hole and without. There the hole's atom is a species of its own, and the others may have softer PAW files.", "The reference was calculated at its measured structure."], "caution": "The crystal's structure or ground state is in some doubt; see the notes after the results.", "values": {"binding_energy_from_the_fermi_level_eV": 933.57, "binding_energy_shift_eV": 0.87, "initial_state_part_eV": 0.86, "screening_part_eV": 0.01, "binding_energy_from_the_fermi_level_by_site_eV": {"Cu1": 933.54, "Cu2": 933.58}, "binding_energy_shift_by_site_eV": {"Cu1": 0.84, "Cu2": 0.88}, "initial_state_part_by_site_eV": {"Cu1": 0.83, "Cu2": 0.88}, "screening_part_by_site_eV": {"Cu1": 0.01, "Cu2": 0.01}, "counted_from": "the Fermi level", "reference_counted_from": "the Fermi level"}, "structure": {"cell": {"a": 3.594, "c": 7.176}, "sites": [["Cu", "2a", 0, 0, 0], ["Cu", "4d", 0, 0.5, 0.25], ["Si", "2b", 0, 0, 0.5]], "relaxed_in": "r²SCAN", "starting_structure": "a calculated one from the Alexandria database"}, "ground_state": {"method": "r²SCAN", "program": "our DFT code", "energy_above_hull_meV_per_atom": 35, "magnetic_order": "none"}, "notes_on_the_results": {"notes": ["The remaining notes are on the crystal's structure and ground state.", "Another structure of this formula, one built by analogy in space group Pmmn, lies 22 meV per atom below the crystal."]}, "run_times": {"this_property": ["VASP, r²SCAN ground state with its core levels, 2 runs: 18 s (1 atom, 26×26×26 k-mesh) and 43 s (4 atoms, 4,800 k-points) on 16 vCPUs (AMD EPYC).", "VASP, r²SCAN ΔSCF core-level binding energy from a ground state and a core-hole run, 3 runs: from 3.9 min (27 atoms, 4×4×4 k-mesh) to 13 min (64 atoms, 3×3×3 k-mesh) on 16 vCPUs (AMD EPYC), summing to 29 min.", "Together these used 7.9 vCPU-hours.", "Its runs, timed or not, include those on its reference."]}}